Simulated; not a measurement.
{"formula": "Ga4AsP3", "space_group": "P-43m", "property": "barrier to an ion's migration", "of": {"ion": "Ga", "charge": 3, "mechanism": "interstitial", "path": "the easiest"}, "method": {"name": "HSE06 in a supercell, on paths from nudged elastic bands in the learned potential PET-MAD", "program": "The DFT code, with UPET 0.3.1 and ASE 3.30 for the paths", "known_error": "In our tests on 21 barriers of charged defects in insulators, nearly all of them vacancies, HSE06 missed the measured one by 0.16 eV on average and was too low in 17, where r²SCAN missed by 0.13 eV; none of those had a charge of over 2, for which supercells err more."}, "notes": ["The barrier is the least energy, above the lowest form of one isolated interstitial, at which the hops that were found join into an endless path. The energy to make the interstitial, its binding to other defects, and zero-point motion are left out.", "The potential's own values, the hops' lengths and the size corrections come from structures that the learned potential PET-MAD relaxed and DFT didn't. The potential was trained on r²SCAN, and has no notion of charge.", "Each energy has its own size correction, for the strain between the defect and its periodic copies, which the potential finds in a cell of 256 atoms.", "HSE06 samples the supercell's whole zone with one special k-point.", "Fixed settings of the search for hops, unless a run says otherwise: BFGS relaxes the defect's forms to 0.015 eV/Å or for 150 steps, whichever comes first. A band starts with 5 to 9 images between its ends, and has springs of 1 eV/Å² and the improved tangent. FIRE moves it to 0.3 eV/Å or for 25 steps, and then, with its top image climbing and looser limits for the others, to 0.04 eV/Å or for 80 steps. A band that passes a resting place is split there. A top image that hasn't settled is then moved on its own, by BFGS. A hop is given up if its ends relax to other places, if over 0.12 eV/Å is left on its top image, or if an atom jumps over 2.2 Å between images. In a larger cell BFGS relaxes each form and saddle to 0.01 eV/Å or for 110 steps, with a saddle kept from moving along its band. Any band still running 120 minutes into the search is stopped, and so is any relaxation at 180 minutes.", "Fixed settings of DFT's correction of a hop: it takes up to 10 quasi-Newton steps, which start from the potential's force constants and move no atom over 0.2 Å. They end once the next is predicted to change the energy by under 0.02 eV, or 0.06 after the last that is allowed, and that change is added. A saddle whose first forces reach 0.15 eV/Å (rms) is also tested by a step off it, if any step is left. HSE06 takes its own such steps after the semilocal functional's, from that one's geometry and force constants wherever it has settled the cell.", "The remaining notes are on the crystal's structure and ground state.", "The gap in r²SCAN is typically 20 to 30% too narrow, by our tests."], "caution": "Some of these results are doubtful; see the notes after them.", "values": {"barrier_eV": 0.82, "path_crosses_the_crystal": "in all three directions", "hops_calculated_in_DFT": [{"between": "form A and form B", "length_Å": 2.39, "direction": "along ⟨111⟩", "saddle_above_the_lowest_form_eV": 0.82}], "neighbours_of_the_moving_ion": {"at_the_limiting_saddle": "2 P at 2.42 Å and 1 As at 2.51 Å", "nearest_other_atom_there": "Ga at 2.59 Å", "nearest_P_there_had_they_not_moved": "2.41 Å"}, "size_correction_in_the_barrier_eV": 0.01, "by_the_learned_potential_alone": {"barrier_eV": 0.76, "energies_along_the_limiting_hop_without_size_correction_eV": [0.0, 0.18, 0.59, 0.75, 0.55, 0.18, 0.06], "limiting_hop_bows_by_Å": 0.0}}, "structure": {"cell": {"a": 5.505}, "sites": [["Ga", "4e", 0.2542, 0.2542, 0.2542], ["As", "1a", 0, 0, 0], ["P", "3c", 0, 0.5, 0.5]], "relaxed_in": "r²SCAN", "starting_structure": "an ordered model of a disordered alloy, made by putting other elements into a structure from the Materials Project or the Crystallography Open Database and relaxing it with the learned potential PET-OMat"}, "ground_state": {"method": "r²SCAN", "program": "dft", "energy_above_hull_meV_per_atom": 6, "magnetic_order": "none"}, "notes_on_the_results": {"notes": ["The supercell has 64 atoms and repeats every 11.0 Å, with the crystal's lattice held. The interstitial is made by adding Ga³⁺, against a uniform background charge, so no polaron goes with it. A real interstitial may take a lower charge than that. The lattice is r²SCAN's, and HSE06's own could give another barrier. The potential has no notion of charge, so its own energies may be those of another charge.", "As the potential relaxes it, without DFT, the interstitial can rest in several forms. Form A is at (0.25, 0.25, 0.75), with 3 P at 2.43 Å and 1 As at 2.49 Å. Form B, which is 0.16 eV higher, is at (0.00, 0.00, 0.50), with 4 P at 2.80 Å, 2 As at 2.83 Å and 4 Ga at 2.57 Å. Form C, which is 0.34 eV higher, is at (0.50, 0.50, 0.50), with 6 P at 2.81 Å and 4 Ga at 2.53 Å. Form D, which is 0.81 eV higher, is at (0.09, 0.43, 0.43), with 1 P at 2.12 Å and 1 Ga at 2.26 Å (1 atom of P has moved 1.4 Å).", "For comparison, r²SCAN by the DFT code puts the limiting saddle 0.79 eV above the same form of the interstitial, with the same correction for the cell's size, where HSE06 has 0.82.", "On the interstitial and the saddle as r²SCAN had relaxed them, HSE06 found forces of 0.01 and 0.05 eV/Å (rms), so small that the gain from relaxing was only estimated.", "In the supercell the potential has 0.75 eV for the saddle that limits its own easiest path, and on the same structures, with no atom moved, a second potential, PET-OMat, has 0.88 eV.", "The search follows a limited number of forms and hops, and can miss a lower path. Of 17 candidate hops, 9 were followed to a saddle, and 6 of those proved to be several hops in a row."]}, "run_times": {"this_property": ["HSE06 single point, 3 runs: from 9 s (8 atoms, 32 k-points) to 62 s (65 atoms, 1 k-point, charged cell) on 16 vCPUs (AMD EPYC), summing to 2.2 min.", "r²SCAN single point, 9 runs: from 5 s (8 atoms, 32 k-points) to 34 s (65 atoms, 1 k-point, charged cell) on 4 vCPUs, summing to 4.0 min.", "The learned potential PET-MAD, relaxations and nudged elastic bands for an interstitial's hops (65 atoms, at least 9 paths, minima and saddles relaxed again with 257 atoms): 43 min on 16 vCPUs (Intel Xeon).", "The learned potential PET-MAD, finite-difference Hessian to precondition DFT's steps, 2 runs (65 atoms): 42 to 45 s each on 4 vCPUs (Intel Xeon).", "Together these used 12 vCPU-hours."]}}